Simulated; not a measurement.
{"formula": "MoSe2", "space_group": "P6_3/mmc", "property": "the elastic constants, and the bulk, shear and Young's moduli, in a hybrid", "method": {"name": "small strains in a hybrid, starting from the crystal as relaxed in r²SCANh", "program": "dft", "run_in": "r²SCANh", "as_run": ["The DFT code strained the relaxed crystal in r²SCANh. Its stresses are corrected for a coarse k-mesh by runs of r²SCAN."], "by_quantity": ["bulk modulus: r²SCANh, Hill's mean"], "in_general": "The crystal is strained slightly along each independent direction, in the hybrid that relaxed it and its own magnetic order. Each cell's atoms are relaxed on a coarse k-mesh, and r²SCAN's change of stress on a fine one corrects for that, except in a magnetic or correlated insulator, or where a strain nearly closes r²SCAN's gap. The moduli are Hill's means at 0 K. The DFT code relaxes the crystal and each strained cell's atoms, and gives the stresses. Our own scripts combine them and fit the constants."}, "notes": ["The DFT code strained the relaxed crystal in r²SCANh. Its stresses are corrected for a coarse k-mesh by runs of r²SCAN."], "caution": "Some of these results are doubtful; see the notes after them.", "values": {"bulk_modulus_in_GPa": 36, "shear_modulus_in_GPa": 26, "Young's_modulus_in_GPa": 63}, "structure": {"cell": {"a": 3.305, "c": 13.652}, "sites": [["Mo", "2c", "1/3", "2/3", 0.25], ["Se", "4f", "1/3", "2/3", 0.6292]], "relaxed_in": "r²SCANh", "starting_structure": "a calculated one from the Materials Project"}, "notes_on_the_results": {"notes": ["Elastic constants in GPa (atoms relaxed under strains of about 1%, x along a and y in the plane of a and b): C₁₁ = 181, C₁₂ = 44.7, C₁₃ = 5.1, C₃₃ = 20.2, C₄₄ = 7.8.", "A polycrystal, by Hill's mean: bulk modulus 36.5 GPa, shear modulus 26.2 GPa, Young's modulus 63.5 GPa, Poisson's ratio 0.21. The crystal is so anisotropic that the mean is only a rough guide, since Reuss's and Voigt's bounds put the bulk modulus between 18.3 and 54.7 GPa and the shear modulus between 13.9 and 38.5 GPa.", "Held at the hybrid's lattice and not its own, and with its atoms relaxed, r²SCAN gives a bulk modulus of 36.8 GPa and a shear modulus of 25.7 GPa."]}, "run_times": {"this_calculation": ["r²SCAN relaxation in a fixed cell for the elastic constants, 3 runs (6 atoms, 243 k-points): from 15 s (3 steps) to 18 s (4 steps) on 4 vCPUs (AMD EPYC), summing to 48 s.", "r²SCAN relaxation in a fixed cell for the elastic constants, 2 runs (6 atoms, 243 k-points, 4 steps): 10 to 11 s each on 16 vCPUs (AMD EPYC).", "r²SCANh relaxation in a fixed cell for the elastic constants, 4 runs (6 atoms, 72 k-points, 3 steps): 34 to 75 s each on 16 vCPUs (AMD EPYC), summing to 3.9 min.", "r²SCAN single point for the elastic constants, 8 runs (6 atoms): from 4 s (72 k-points) to 14 s (243 k-points) on 4 vCPUs, summing to 68 s.", "Together these used 76 vCPU-minutes."]}}